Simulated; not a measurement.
{"formula": "Bi2Ti4O11", "space_group": "C2/c", "property": "point defect", "of": {"defect": "F on O's site", "site": ["O", "8f", 0.1839, 0.259, 0.7228]}, "method": {"name": "HSE06 supercell at one k-point, with the atoms held where r²SCAN left them after a search in PBEsol, and corrected for its size", "program": "VASP 6.6.1, with our DFT code for the band gap and the permittivities, and pydefect 0.10.1 for the correction"}, "notes": ["Only the nearest neighbours are listed, so longer bonds may be left out."], "caution": "Some of these results are doubtful; see the notes after them.", "values": {"host_band_gap_eV": 3.6, "stable_charges": [1, 0], "further_charges_may_be_stable": true, "transition_levels": [{"charges": "+1/0", "above_valence_band_eV": 3.6, "below_conduction_band_eV": 0.0, "kind": "shallow donor"}]}, "structure": {"cell": {"a": 14.673, "b": 3.805, "c": 15, "beta": 93.01}, "sites": [["Bi", "8f", 0.1788, 0.1717, 0.3197], ["Ti", "8f", 0.0522, 0.2508, 0.6403], ["Ti", "8f", 0.1464, 0.26, 0.0171], ["O", "4e", 0, 0.7718, 0.25], ["O", "8f", 0.054, 0.2496, 0.9254], ["O", "8f", 0.0786, 0.2519, 0.1285], ["O", "8f", 0.1376, 0.2469, 0.5345], ["O", "8f", 0.1839, 0.259, 0.7228], ["O", "8f", 0.2308, 0.2335, 0.9171]], "relaxed_in": "r²SCAN", "starting_structure": "a measured one from the Crystallography Open Database"}, "ground_state": {"method": "r²SCAN", "program": "our DFT code", "energy_above_hull_meV_per_atom": 0, "magnetic_order": "none"}, "notes_on_the_results": {"notes": ["Charges from +1 to −1 were calculated, in a supercell of 102 atoms whose images lie 9.3 Å apart. There, at one mean-value k-point, away from Γ, VASP relaxed twelve defect structures with PBEsol, and then, with r²SCAN, the best at each charge that the defect held. A relaxation stops, often at its first step in the second functional, once it is predicted to gain under 4 meV more in the first or 8 meV in the second, and that gain is counted. One that runs out of steps may have up to 50 meV left. The size correction (after Kumagai and Oba) uses a static permittivity of 28 to 72 by axis. Of three sites it is on the one that is lowest at a charge of +1, by 0.01 and 0.06 eV in PBEsol. Its other charges were started only there, and on another site its levels may differ. Of the six sites that O has, only three were calculated.", "VASP then ran HSE06 on two of the defect's structures and on the perfect cell, with the atoms held. Those are the states that were stable in r²SCAN or might become so, and the hybrid hasn't tested any other charge. The valence-band top is the perfect cell's highest level, moved by r²SCAN's step from its k-point to the true top, and the gap of 3.6 eV is HSE06's by our DFT code. These values leave out spin–orbit coupling, which hardly changes the ground state's gap.", "As the Fermi level rises through the gap, the defect's charge goes from +1 to 0. (+1/0) is shallow: no deeper state of its electron was found, and a hydrogen-like model with a calculated band mass of 1.4 free-electron masses binds it by under 0.01 eV. No negative state was found to be stable in the gap (but no starting structure put a second electron into the first one's distortion).", "Counting from the valence-band top, the study from r²SCAN's energies, in the same gap, has (+1/0) at 3.54 eV. That study's energy at a charge of 0 isn't plain r²SCAN's, whose self-interaction tends to spread a carrier. The trapped electron's energy is taken from its orbital, as calculated in the same structure without that carrier.", "At a charge of +1, it has 1 Ti at 2.33 Å, 3 Bi at 2.34 to 2.71 Å and 6 O at 2.76 to 2.82 Å, where O had 3 Bi at 2.16 to 2.61 Å, 1 Ti at 2.24 Å and 6 O at 2.75 to 2.87 Å.", "At a charge of −1 the extra electrons spread widely from each of the search's usual starting structures that settled in PBEsol, whose conduction band lies too low. So four distorted starting structures were relaxed again at a k-point where that band lies 0.05 eV higher. None gave a settled structure with those electrons localised in the gap. A DX centre isn't ruled out.", "A shallow level's depth isn't the hybrid's own, since the model takes its mass and permittivity from the study in r²SCAN. In such a compound of Bi and Ti, HSE06's gap may be too wide as well as too narrow, and the levels' depths err with it.", "The remaining notes are on the crystal's structure and ground state.", "Without spin–orbit coupling, a wide gap in r²SCAN of an oxide of Bi is typically within about 10% of the measured edge of absorption."], "on_the_method": {"known_error": "Twenty donors' levels were 0.13 eV from measured ones on average, but the eight deeper than 0.1 eV were 0.3 off and the worst 1.2."}}, "run_times": {"this_property": ["Our DFT code, r²SCAN single point (34 atoms, 24 k-points): 19 s on 4 vCPUs (AMD EPYC).", "Our DFT code, HSE06 single point with band energies (34 atoms, 24 k-points, bands at 3 k-points): 5.1 min on 16 vCPUs (AMD EPYC).", "Our DFT code, r²SCAN single point with band energies (34 atoms, 54 k-points, bands at 4 k-points): 12 s on 16 vCPUs (AMD EPYC).", "Our DFT code, r²SCAN DFPT Γ-point phonons, permittivity and Born charges with their ground state (34 atoms, 48 k-points, further k-points of its own for the field's response): 2.9 min on 16 vCPUs (AMD EPYC).", "Our DFT code, r²SCAN DFPT Γ-point phonons with their ground state (34 atoms, 150 k-points): 6.1 min on 16 vCPUs (AMD EPYC).", "pydefect, finite-size charge corrections, 15 runs: 2 to 4 s each on 4 vCPUs, summing to 35 s.", "Its runs, timed or not, include those on the perfect crystal, and the semilocal search for the defect's structures."]}}